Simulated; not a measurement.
{"formula": "Sc5MgRh4", "space_group": "P4/mmm", "property": "plasma frequency and Fermi velocity", "method": {"name": "r²SCAN", "program": "The DFT code and BoltzTraP2 26.3.1", "known_error": "In our tests on 28 metals, its plasma frequencies missed the measured ones by 13% in the median and were mostly too high, most of all in the magnets Fe and FeSn, at 1.7 and 2.6 times the measured."}, "notes": ["BoltzTraP2 interpolated the bands from 759 irreducible k-points. The sums over the Fermi surface are at 300 K, without spin–orbit coupling. The plasma frequency is Drude's, unscreened. All electrons are taken to have one mean free path λ, which isn't calculated. Correlations that make electrons heavier are left out."], "structure": {"cell": {"a": 3.222, "c": 17.263}, "sites": [["Sc", "1a", 0, 0, 0], ["Sc", "2g", 0, 0, 0.1857], ["Sc", "2g", 0, 0, 0.3704], ["Mg", "1d", 0.5, 0.5, 0.5], ["Rh", "2h", 0.5, 0.5, 0.0932], ["Rh", "2h", 0.5, 0.5, 0.2816]], "relaxed_in": "r²SCAN", "starting_structure": "a calculated one from the Alexandria database"}, "values": {"plasma_frequency_eV": 3.56, "rms_fermi_velocity_1e5_m_per_s": 4.85, "resistivity_times_mean_free_path_1e-16_ohm_m2": 20.1, "lowest_plasma_frequency_eV": 3.47, "highest_plasma_frequency_eV": 3.61, "resistivity_times_mean_free_path_along_best_axis_1e-16_ohm_m2": 19.0, "resistivity_times_mean_free_path_along_worst_axis_1e-16_ohm_m2": 22.7}, "ground_state": {"method": "r²SCAN", "program": "dft", "energy_above_hull_meV_per_atom": 2, "magnetic_order": "none"}, "notes_on_the_results": {"notes": ["The plasma frequency is 3.61 eV in the ab plane and 3.47 along c, with a root mean square of 3.56. On their own k-mesh, these sums have 0.37 states per eV and atom at the Fermi level.", "The resistivity times λ is 19.0 × 10⁻¹⁶ Ω m² in the ab plane and 22.7 along c, with a harmonic mean of 20.1."]}, "run_times": {"this_property": ["r²SCAN single point with band energies (10 atoms, 288 k-points, bands at 56 k-points): 20 s on 4 vCPUs (AMD EPYC).", "r²SCAN single point with band energies, 6 runs (10 atoms, 288 k-points): from 11 s (bands at 132 k-points) to 20 s (bands at 759 k-points) on 16 vCPUs (AMD EPYC), summing to 1.7 min.", "BoltzTraP2, band interpolation and Boltzmann transport, 4 runs (10 atoms, 10 bands): from 5 s (56 irreducible k-points) to 9 s (759 irreducible k-points) on 4 vCPUs (Intel Xeon), summing to 27 s.", "Together these used 30 vCPU-minutes."]}}